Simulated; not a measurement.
{"formula": "La8MgAl7O24", "space_group": "Pm-3m", "property": "electric field gradients and quadrupole couplings", "method": {"name": "r²SCAN", "program": "dft", "known_error": "In our tests on 74 crystals, 83 quadrupole couplings of various elements lay typically 10% from the measured ones, and within 25% four times in five, though small ones can be far off."}, "notes": ["The gradients are for atoms at rest. Vzz is the tensor's principal value of largest size. A coupling is the size of eQVzz/h, for the isotope's tabulated quadrupole moment Q (Stone, IAEA, INDC(NDS)-0833, 2021). A site's number counts its element's sites in the structure's order."], "caution": "Some of these results are doubtful; see the notes after them.", "values": {"sites": {"La": {"Vzz_1e21_V_per_m2": -0.01}, "Mg": {"Vzz_1e21_V_per_m2": 0.0}, "Al1": {"Vzz_1e21_V_per_m2": 0.0}, "Al2": {"Vzz_1e21_V_per_m2": 0.32, "asymmetry": 0.0, "Vzz_axis": "along ⟨100⟩ (towards a neighbouring O)", "isotope": "27Al", "quadrupole_coupling_size_MHz": 1.15, "highest_NQR_line_MHz": 0.345}, "Al3": {"Vzz_1e21_V_per_m2": -2.54, "asymmetry": 0.0, "Vzz_axis": "along ⟨100⟩ (towards a neighbouring O)", "isotope": "27Al", "quadrupole_coupling_size_MHz": 9.01, "highest_NQR_line_MHz": 2.7}, "O1": {"Vzz_1e21_V_per_m2": -1.78, "asymmetry": 0.0, "isotope": "17O", "quadrupole_coupling_size_MHz": 1.1, "highest_NQR_line_MHz": 0.331}, "O2": {"Vzz_1e21_V_per_m2": 1.4, "asymmetry": 0.0, "isotope": "17O", "quadrupole_coupling_size_MHz": 0.864, "highest_NQR_line_MHz": 0.259}, "O3": {"Vzz_1e21_V_per_m2": 0.86, "asymmetry": 0.64, "isotope": "17O", "quadrupole_coupling_size_MHz": 0.53, "highest_NQR_line_MHz": 0.149}}}, "structure": {"cell": {"a": 7.609}, "sites": [["La", "8g", 0.2488, 0.2488, 0.2488], ["Mg", "1a", 0, 0, 0], ["Al", "1b", 0.5, 0.5, 0.5], ["Al", "3c", 0, 0.5, 0.5], ["Al", "3d", 0.5, 0, 0], ["O", "6e", 0.2606, 0, 0], ["O", "6f", 0.2503, 0.5, 0.5], ["O", "12h", 0.2519, 0.5, 0]], "relaxed_in": "r²SCAN", "starting_structure": "a calculated one from the Materials Project"}, "ground_state": {"method": "r²SCAN", "program": "dft", "energy_above_hull_meV_per_atom": 31, "magnetic_order": "none"}, "notes_on_the_results": {"notes": ["By Löwdin's projections, Al2's p orbital along the axis of Vzz holds 0.46 electrons, and the two across it 0.46 each on average; Al3's p orbital along the axis of Vzz holds 0.48 electrons, and the two across it 0.46 each on average. These counts move charge from anions to cations, so they compare only between sites with like neighbours, and to about 0.03 electron. In our tests an imbalance of under 0.2 electron followed the gradient poorly.", "At La, O1, O2 and O3, a coarser mesh of k-points may change the gradient by up to a quarter, or by 0.04 × 10²¹ V/m² where it is small.", "At La the asymmetry comes out as 0.00, and 139La's coupling and highest NQR line as 0.074 and 0.016 MHz. Only Vzz is given as a value, and it shows only that the gradient is near zero, since in a metal so small a one may be mostly the k-mesh's noise.", "The remaining notes are on the crystal's structure and ground state.", "The ground state's Fermi level lies less than 0.1 eV below a gap of about 4.0 eV, with 1 hole between them for every 40 atoms. A functional without exact exchange, or a high symmetry, can spread out a carrier that the real crystal traps."]}, "run_times": {"this_property": ["r²SCAN single point with electric field gradients, 2 runs (40 atoms): 11 s (128 k-points) and 14 s (256 k-points) on 16 vCPUs (AMD EPYC).", "r²SCAN single point (40 atoms, 256 k-points): 24 s on 16 vCPUs (AMD EPYC).", "Together these used 13 vCPU-minutes."]}}